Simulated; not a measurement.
{"material": "In₀.₁₈₇₅Al₀.₀₆₂₅Ga₀.₇₅N/GaN on GaN(10−10)", "family": "junctions of wurtzite nitrides and oxides", "design": {"substrate": "GaN", "face": "10-10", "first": "In0.1875Al0.0625Ga0.75N", "second": "GaN"}, "junction": "In₀.₁₈₇₅Al₀.₀₆₂₅Ga₀.₇₅N/GaN on GaN(10−10)", "substrate": "GaN", "face": "10-10", "method": "VASP. Each layer is strained to the substrate's lattice and relaxed in r²SCAN+rVV10. Its band edges are HSE06's, plus the shift that spin–orbit coupling gives the valence edge in r²SCAN. A superlattice of the two, relaxed in r²SCAN, lines them up. An alloy's conduction edge is the centre of its lowest unfolded valley.", "check_against_measurements": {"summary": "Against ten measured wurtzite junctions, all with GaN or ZnO as one side, changes in the barrier for holes were worse than predicting none. That comes from ScAlN on GaN, which missed a second-hand value (Jin et al., 2020, as quoted by Lonergan et al., 2026) by 0.79 eV. Our DFT code gives the same barrier within 0.01, and the cause is unchecked. Scandium was left out of these rules after that was seen. The other nine missed by 0.07 on average, where their measured barriers average only 0.11 and none is over 0.25, so they miss the bar too. Of four barriers for electrons, two came out at about half the measured value, and one at over twice it. Larger barriers are unchecked, and the gaps weren't scored.", "properties": {"barrier for electrons": {"bar": "missed, with only four measured junctions against the six needed, which were 0.18 eV off on barriers that average 0.33", "least_change_taken_as_resolved": "0.35 eV"}, "barrier for holes": {"bar": "missed, with an error in a change of 0.25 eV, or 0.09 without one junction with scandium, where predicting no change has 0.17 and the bar is half of that", "least_change_taken_as_resolved": "0.35 eV"}}, "failed": {"barrier for holes, counting one junction with scandium, which was then left out of the family": "an error in a change of 0.25 eV, against a bar of 0.09 and 0.17 for predicting no change"}}, "limits": "The atoms are at rest and the interfaces abrupt. Each layer is taken as coherent and uniform, whether or not it could be grown so. This method's gaps are mostly too small, by up to about 0.3 eV in cubic III–V compounds, 0.5 in cubic II–VI ones and 0.9 in ZnO, so it can close a narrow gap that is really open. An alloy's small cell can split its top valence bands without any strain, which lifts its valence edge. The small cell also mixes the valleys, so the conduction edge can lie 0.3 eV above the cell's lowest level, and is then uncertain by about 0.1. ", "definition": "A barrier is the step in energy that a carrier meets in passing from the first layer into the second, as the mean of the superlattice's two interfaces. For electrons it is the second layer's conduction edge less the first's, and for holes the first layer's valence edge less the second's.", "barriers_eV": {"HSE06": {"electrons": 0.389, "holes": 0.131}, "HSE06 with spin–orbit coupling": {"electrons": 0.389, "holes": 0.126}}, "alignment_as_calculated": "of type I, with both carriers in the first layer, though its smaller barrier is near enough to zero for the method's error to change the type", "first_layer": {"material": "In0.1875Al0.0625Ga0.75N", "cell": "one special quasirandom structure of 32 atoms", "unstrained_a_by_Vegards_law_A": 3.245, "mean_strain_in_plane_percent": -1.8, "strain_along_growth_axis_percent": 1.36, "mean_tensile_stress_in_plane_GPa": -6.7, "mean_bond_lengths_A": {"Al–N": 1.894, "Ga–N": 1.948, "In–N": 2.093}, "band_gap_eV": {"HSE06": 2.704, "HSE06 with spin–orbit coupling": 2.707}, "HSE06_valleys_above_conduction_edge_eV": {"Γ": [0.0], "U": [2.36, 2.53, 2.39], "M": [3.05, 3.59, 3.13], "K": [3.49]}, "r2SCAN_splitting_of_top_two_valence_bands_by_strain_and_the_cells_low_symmetry_eV": 0.099, "structure_before_relaxing": {"cell_A": [[10.362, 0.0, 0.0], [0.0, 6.364, 0.0], [0.0, -3.182, 5.682]], "symbols": ["In", "N", "Ga", "N", "Al", "N", "Ga", "N", "Ga", "N", "Ga", "N", "Ga", "N", "Ga", "N", "Ga", "N", "Ga", "N", "Ga", "N", "Ga", "N", "Ga", "N", "In", "N", "In", "N", "Ga", "N"], "positions_A": [[1.295, 0.0, 1.894], [3.238, 0.0, 1.894], [3.886, 1.591, 0.947], [0.648, 1.591, 0.947], [1.295, -1.591, 4.735], [3.238, -1.591, 4.735], [3.886, 0.0, 3.788], [0.648, 0.0, 3.788], [1.295, 3.182, 1.894], [3.238, 3.182, 1.894], [3.886, 4.773, 0.947], [0.648, 4.773, 0.947], [1.295, 1.591, 4.735], [3.238, 1.591, 4.735], [3.886, 3.182, 3.788], [0.648, 3.182, 3.788], [6.476, 0.0, 1.894], [8.419, 0.0, 1.894], [9.067, 1.591, 0.947], [5.829, 1.591, 0.947], [6.476, -1.591, 4.735], [8.419, -1.591, 4.735], [9.067, 0.0, 3.788], [5.829, 0.0, 3.788], [6.476, 3.182, 1.894], [8.419, 3.182, 1.894], [9.067, 4.773, 0.947], [5.829, 4.773, 0.947], [6.476, 1.591, 4.735], [8.419, 1.591, 4.735], [9.067, 3.182, 3.788], [5.829, 3.182, 3.788]]}, "structure_after_relaxing": {"cell_A": [[10.362, 0.0, 0.0], [0.0, 6.364, 0.0], [0.0, -3.182, 5.697]], "symbols": ["In", "N", "Ga", "N", "Al", "N", "Ga", "N", "Ga", "N", "Ga", "N", "Ga", "N", "Ga", "N", "Ga", "N", "Ga", "N", "Ga", "N", "Ga", "N", "Ga", "N", "In", "N", "In", "N", "Ga", "N"], "positions_A": [[1.311, 0.044, 1.923], [3.411, 0.01, 1.914], [3.908, 1.596, 0.919], [0.593, 1.69, 0.828], [1.266, -1.583, 4.761], [3.163, -1.592, 4.779], [3.874, -0.035, 3.806], [0.643, -0.038, 3.913], [1.315, 3.163, 1.884], [3.255, 3.155, 1.907], [3.879, 4.754, 0.959], [0.791, 4.688, 0.874], [1.323, 1.584, 4.737], [3.288, 1.584, 4.755], [3.822, 3.207, 3.788], [0.714, 3.224, 3.784], [6.424, 0.009, 1.925], [8.381, 0.096, 1.985], [9.011, 1.606, 0.947], [5.851, 1.595, 0.91], [6.468, -1.6, 4.735], [8.419, -1.603, 4.758], [9.065, -0.01, 3.804], [5.789, -0.108, 3.742], [6.427, 3.168, 1.93], [8.36, 3.087, 1.996], [9.057, 4.76, 0.952], [5.819, 4.764, 1.049], [6.428, 1.605, 4.74], [8.524, 1.606, 4.64], [9.108, 3.193, 3.778], [5.742, 3.294, 3.726]]}}, "second_layer": {"material": "GaN", "cell": "four atoms", "unstrained_a_by_Vegards_law_A": 3.182, "mean_strain_in_plane_percent": 0.0, "strain_along_growth_axis_percent": -0.0, "mean_tensile_stress_in_plane_GPa": 0.0, "mean_bond_lengths_A": {"Ga–N": 1.947}, "band_gap_eV": {"HSE06": 3.224, "HSE06 with spin–orbit coupling": 3.222}, "HSE06_valleys_above_conduction_edge_eV": {"Γ": [-0.0], "U": [2.18, 2.18, 2.18], "K": [3.11], "M": [3.15, 3.15, 3.15]}, "r2SCAN_splitting_of_top_two_valence_bands_eV": 0.004, "structure_before_relaxing": {"cell_A": [[5.181, 0.0, 0.0], [0.0, 3.182, 0.0], [0.0, -1.591, 2.756]], "symbols": ["Ga", "N", "Ga", "N"], "positions_A": [[1.295, 0.0, 1.837], [3.238, 0.0, 1.837], [3.886, 1.591, 0.919], [0.648, 1.591, 0.919]]}, "structure_after_relaxing": {"cell_A": [[5.181, 0.0, 0.0], [0.0, 3.182, 0.0], [0.0, -1.591, 2.756]], "symbols": ["Ga", "N", "Ga", "N"], "positions_A": [[1.291, 0.0, 1.837], [3.243, 0.0, 1.837], [3.881, 1.591, 0.919], [0.652, 1.591, 0.919]]}}, "superlattice_before_relaxing": {"cell_A": [[10.362, 0.0, 0.0], [0.0, 6.364, 0.0], [0.0, 0.0, 22.416]], "symbols": ["In", "N", "Ga", "N", "Al", "N", "Ga", "N", "Ga", "N", "Ga", "N", "Ga", "N", "Ga", "N", "Ga", "N", "Ga", "N", "Ga", "N", "Ga", "N", "Ga", "N", "In", "N", "In", "N", "Ga", "N", "In", "N", "Ga", "N", "Al", "N", "Ga", "N", "Ga", "N", "Ga", "N", "Ga", "N", "Ga", "N", "Ga", "N", "Ga", "N", "Ga", "N", "Ga", "N", "Ga", "N", "In", "N", "In", "N", "Ga", "N", "Ga", "N", "Ga", "N", "Ga", "N", "Ga", "N", "Ga", "N", "Ga", "N", "Ga", "N", "Ga", "N", "Ga", "N", "Ga", "N", "Ga", "N", "Ga", "N", "Ga", "N", "Ga", "N", "Ga", "N", "Ga", "N", "Ga", "N", "Ga", "N", "Ga", "N", "Ga", "N", "Ga", "N", "Ga", "N", "Ga", "N", "Ga", "N", "Ga", "N", "Ga", "N", "Ga", "N", "Ga", "N", "Ga", "N", "Ga", "N", "Ga", "N", "Ga", "N"], "positions_A": [[1.311, 0.044, 1.923], [3.411, 0.01, 1.914], [3.908, 1.596, 0.919], [0.593, 1.69, 0.828], [1.266, 4.781, 4.761], [3.163, 4.772, 4.779], [3.874, 6.329, 3.806], [0.643, 6.326, 3.913], [1.315, 3.163, 1.884], [3.255, 3.155, 1.907], [3.879, 4.754, 0.959], [0.791, 4.688, 0.874], [1.323, 1.584, 4.737], [3.288, 1.584, 4.755], [3.822, 3.207, 3.788], [0.714, 3.224, 3.784], [6.424, 0.009, 1.925], [8.381, 0.096, 1.985], [9.011, 1.606, 0.947], [5.851, 1.595, 0.91], [6.468, 4.764, 4.735], [8.419, 4.761, 4.758], [9.065, 6.354, 3.804], [5.789, 6.256, 3.742], [6.427, 3.168, 1.93], [8.36, 3.087, 1.996], [9.057, 4.76, 0.952], [5.819, 4.764, 1.049], [6.428, 1.605, 4.74], [8.524, 1.606, 4.64], [9.108, 3.193, 3.778], [5.742, 3.294, 3.726], [1.311, 3.226, 7.619], [3.411, 3.192, 7.611], [3.908, 4.778, 6.616], [0.593, 4.872, 6.524], [1.266, 1.599, 10.458], [3.163, 1.59, 10.475], [3.874, 3.147, 9.503], [0.643, 3.144, 9.609], [1.315, 6.345, 7.58], [3.255, 6.337, 7.604], [3.879, 1.572, 6.656], [0.791, 1.506, 6.571], [1.323, 4.766, 10.433], [3.288, 4.766, 10.452], [3.822, 0.025, 9.484], [0.714, 0.042, 9.481], [6.424, 3.191, 7.622], [8.381, 3.278, 7.682], [9.011, 4.788, 6.643], [5.851, 4.777, 6.606], [6.468, 1.582, 10.431], [8.419, 1.579, 10.455], [9.065, 3.172, 9.5], [5.789, 3.074, 9.439], [6.427, 6.35, 7.627], [8.36, 6.269, 7.692], [9.057, 1.578, 6.649], [5.819, 1.582, 6.745], [6.428, 4.787, 10.437], [8.524, 4.788, 10.337], [9.108, 0.011, 9.475], [5.742, 0.112, 9.423], [1.291, 0.0, 13.23], [3.243, -0.0, 13.23], [3.881, 1.591, 12.312], [0.652, 1.591, 12.312], [1.291, 4.773, 15.986], [3.243, 4.773, 15.986], [3.881, 6.364, 15.068], [0.652, 0.0, 15.068], [1.291, 3.182, 18.742], [3.243, 3.182, 18.742], [3.881, 4.773, 17.823], [0.652, 4.773, 17.823], [1.291, 1.591, 21.497], [3.243, 1.591, 21.497], [3.881, 3.182, 20.579], [0.652, 3.182, 20.579], [1.291, 3.182, 13.23], [3.243, 3.182, 13.23], [3.881, 4.773, 12.312], [0.652, 4.773, 12.312], [1.291, 1.591, 15.986], [3.243, 1.591, 15.986], [3.881, 3.182, 15.068], [0.652, 3.182, 15.068], [1.291, 0.0, 18.742], [3.243, -0.0, 18.742], [3.881, 1.591, 17.823], [0.652, 1.591, 17.823], [1.291, 4.773, 21.497], [3.243, 4.773, 21.497], [3.881, 6.364, 20.579], [0.652, -0.0, 20.579], [6.472, 0.0, 13.23], [8.424, -0.0, 13.23], [9.062, 1.591, 12.312], [5.833, 1.591, 12.312], [6.472, 4.773, 15.986], [8.424, 4.773, 15.986], [9.062, 6.364, 15.068], [5.833, 0.0, 15.068], [6.472, 3.182, 18.742], [8.424, 3.182, 18.742], [9.062, 4.773, 17.823], [5.833, 4.773, 17.823], [6.472, 1.591, 21.497], [8.424, 1.591, 21.497], [9.062, 3.182, 20.579], [5.833, 3.182, 20.579], [6.472, 3.182, 13.23], [8.424, 3.182, 13.23], [9.062, 4.773, 12.312], [5.833, 4.773, 12.312], [6.472, 1.591, 15.986], [8.424, 1.591, 15.986], [9.062, 3.182, 15.068], [5.833, 3.182, 15.068], [6.472, 0.0, 18.742], [8.424, -0.0, 18.742], [9.062, 1.591, 17.823], [5.833, 1.591, 17.823], [6.472, 4.773, 21.497], [8.424, 4.773, 21.497], [9.062, 6.364, 20.579], [5.833, -0.0, 20.579]]}, "superlattice_after_relaxing": {"cell_A": [[10.362, 0.0, 0.0], [0.0, 6.364, 0.0], [0.0, 0.0, 22.416]], "symbols": ["In", "N", "Ga", "N", "Al", "N", "Ga", "N", "Ga", "N", "Ga", "N", "Ga", "N", "Ga", "N", "Ga", "N", "Ga", "N", "Ga", "N", "Ga", "N", "Ga", "N", "In", "N", "In", "N", "Ga", "N", "In", "N", "Ga", "N", "Al", "N", "Ga", "N", "Ga", "N", "Ga", "N", "Ga", "N", "Ga", "N", "Ga", "N", "Ga", "N", "Ga", "N", "Ga", "N", "Ga", "N", "In", "N", "In", "N", "Ga", "N", "Ga", "N", "Ga", "N", "Ga", "N", "Ga", "N", "Ga", "N", "Ga", "N", "Ga", "N", "Ga", "N", "Ga", "N", "Ga", "N", "Ga", "N", "Ga", "N", "Ga", "N", "Ga", "N", "Ga", "N", "Ga", "N", "Ga", "N", "Ga", "N", "Ga", "N", "Ga", "N", "Ga", "N", "Ga", "N", "Ga", "N", "Ga", "N", "Ga", "N", "Ga", "N", "Ga", "N", "Ga", "N", "Ga", "N", "Ga", "N", "Ga", "N", "Ga", "N"], "positions_A": [[1.309, 0.019, 1.927], [3.415, -0.004, 1.929], [3.916, 1.601, 0.975], [0.586, 1.705, 0.907], [1.27, 4.784, 4.78], [3.165, 4.775, 4.787], [3.877, 6.326, 3.816], [0.65, 6.326, 3.927], [1.316, 3.182, 1.919], [3.261, 3.177, 1.925], [3.92, 4.758, 0.962], [0.75, 4.673, 0.876], [1.325, 1.588, 4.751], [3.294, 1.587, 4.757], [3.826, 3.216, 3.798], [0.716, 3.231, 3.812], [6.436, -0.005, 1.905], [8.388, 0.088, 2.001], [9.012, 1.614, 0.989], [5.852, 1.601, 0.959], [6.474, 4.769, 4.737], [8.423, 4.765, 4.777], [9.072, 6.355, 3.82], [5.795, 6.247, 3.725], [6.435, 3.193, 1.916], [8.361, 3.103, 2.019], [9.013, 4.761, 0.916], [5.879, 4.768, 0.915], [6.431, 1.607, 4.719], [8.53, 1.608, 4.665], [9.111, 3.2, 3.797], [5.746, 3.31, 3.714], [1.31, 3.224, 7.65], [3.412, 3.194, 7.602], [3.911, 4.778, 6.613], [0.6, 4.867, 6.542], [1.284, 1.572, 10.448], [3.172, 1.588, 10.419], [3.879, 3.159, 9.487], [0.645, 3.14, 9.653], [1.32, 6.345, 7.583], [3.261, 6.339, 7.59], [3.888, 1.576, 6.652], [0.788, 1.512, 6.587], [1.289, 4.783, 10.463], [3.255, 4.768, 10.424], [3.829, 0.013, 9.462], [0.71, 0.035, 9.473], [6.433, 3.197, 7.623], [8.39, 3.291, 7.718], [9.02, 4.786, 6.657], [5.854, 4.776, 6.604], [6.466, 1.58, 10.405], [8.419, 1.575, 10.425], [9.069, 3.188, 9.542], [5.8, 3.096, 9.441], [6.432, 6.345, 7.624], [8.363, 6.253, 7.72], [9.051, 1.579, 6.682], [5.834, 1.584, 6.738], [6.473, 4.788, 10.468], [8.583, 4.788, 10.485], [9.11, -0.008, 9.503], [5.753, 0.088, 9.422], [1.293, 0.012, 13.219], [3.238, 0.013, 13.213], [3.873, 1.586, 12.255], [0.661, 1.57, 12.236], [1.287, 4.771, 15.965], [3.241, 4.771, 15.976], [3.879, 6.366, 15.055], [0.648, 0.002, 15.051], [1.288, 3.181, 18.718], [3.238, 3.18, 18.749], [3.876, 4.773, 17.825], [0.649, 4.777, 17.806], [1.273, 1.616, 21.512], [3.232, 1.593, 21.552], [3.874, 3.171, 20.593], [0.65, 3.182, 20.545], [1.289, 3.157, 13.199], [3.235, 3.161, 13.208], [3.844, 4.77, 12.304], [0.685, 4.778, 12.313], [1.289, 1.589, 15.972], [3.239, 1.589, 15.982], [3.877, 3.175, 15.052], [0.65, 3.175, 15.042], [1.285, 0.001, 18.741], [3.236, 0.0, 18.754], [3.874, 1.589, 17.825], [0.652, 1.587, 17.807], [1.322, 4.755, 21.472], [3.273, 4.771, 21.525], [3.872, 6.375, 20.6], [0.654, 0.005, 20.591], [6.463, 0.014, 13.252], [8.421, 0.002, 13.214], [9.062, 1.582, 12.271], [5.832, 1.585, 12.265], [6.465, 4.771, 15.985], [8.42, 4.771, 15.968], [9.059, 6.365, 15.052], [5.829, 0.011, 15.084], [6.466, 3.177, 18.743], [8.418, 3.169, 18.709], [9.056, 4.773, 17.809], [5.83, 4.774, 17.828], [6.468, 1.594, 21.525], [8.422, 1.596, 21.529], [9.058, 3.166, 20.54], [5.819, 3.165, 20.579], [6.465, 3.16, 13.246], [8.425, 3.173, 13.205], [9.104, 4.774, 12.33], [5.773, 4.77, 12.451], [6.469, 1.59, 16.003], [8.42, 1.59, 15.964], [9.06, 3.177, 15.048], [5.829, 3.167, 15.08], [6.467, 0.005, 18.747], [8.421, 0.014, 18.714], [9.063, 1.591, 17.791], [5.824, 1.59, 17.83], [6.435, 4.772, 21.465], [8.362, 4.774, 21.335], [9.059, 6.385, 20.549], [5.819, 0.019, 20.583]]}, "run_times": ["r²SCAN+rVV10 relaxation of a strained layer in VASP, 2 runs (4 to 32 atoms): 87 to 2,238 s each on 16 vCPUs (AMD EPYC, Intel Xeon).", "r²SCAN and HSE06 levels of a strained layer in VASP, 2 runs (4 to 32 atoms): 257 to 4,003 s each on 16 vCPUs (AMD EPYC).", "r²SCAN levels of a strained layer, without and with spin–orbit coupling, in VASP, 2 runs (4 to 32 atoms): 47 to 1,315 s each on 16 vCPUs (AMD EPYC).", "r²SCAN relaxation of the superlattice in VASP (128 atoms): 2,826 s on 60 vCPUs (Intel Xeon)."]}